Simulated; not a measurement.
{"material": "amorphous SiO₂/largely crystalline HfO₂ with an oxide layer of 75% Zr and 25% Pb", "family": "dipole layers between amorphous silica and largely crystalline hafnia", "design": {"dopant": "Zr", "codopant": "Pb", "share": 25}, "added_cations_1e14_per_cm2": {"Pb": 1.81, "Zr": 5.44}, "method": "Learned potentials made this structure. NEP89 quenched the two films, and PET-MAD relaxed them, and then, with every mass set to 25 u, melted the middle of the stack at 5000 K, held it at 3200 K for 4.5 ps, cooled it to 1400 K in 9 ps and then to 100 K, and relaxed it. r²SCAN at 500 eV (PAW, Γ point, dipole correction) then relaxed it for up to 12 steps, towards 0.12 eV/Å. Atoms tagged 0 stayed where the potentials put them, and those tagged 2 moved as one body. The undoped stacks' and crystalline oxides' values were calculated beforehand in the DFT code, with the same PAW files. A threshold shift is the vacuum step of a blank, which is the same stack with a layer of HfO₂, less this stack's.", "check_against_measurements": "This method missed its check: for six elements, differences between mean shifts were 0.32 V off, where 0.25 was allowed and predicting no change gives 0.44. That supports a large change's direction, and not its size. The other quantities are unchecked. No measured shift was compared for Pb. No measured shift was compared for Zr.", "limits": "There is no silicon channel, gate metal or fixed charge, and the layer was put at the interface by hand. The potentials have no explicit long-range electrostatics. PET-MAD's energies favour large dipoles more than r²SCAN's do, so it probably exaggerates differences between layers. The slab's free faces can set its gap. The melt's height is fixed by an assumed volume for each oxide, which the added thickness mostly repeats.", "note": "This is one small glass. Its step scatters from glass to glass by 0.6 to 1.2 V, depending on the layer, so only the mean of many is a prediction. A state's shares are as the DFT code divides it among the atoms, and another division would give other shares.", "zero_of_the_shifts": "The blank only adds HfO₂ to HfO₂, which should shift nothing, yet its vacuum step lies 0.26 ± 0.05 V from that of the stack with no layer, for an unknown cause. So the zero of these shifts is unsure by about that much, and those from the blank were mostly more negative than the measured ones. This layer's mean shift is negative from the blank and positive from the stack with no layer, so the calculation doesn't show which way it moves a threshold.", "threshold_shift_of_all_cells_V": {"mean": -0.246, "standard_error": 0.059, "cells": 128, "mean_from_the_stack_with_no_layer": 0.019}, "r2SCAN": {"vacuum_step_hafnia_less_silica_eV": -1.441, "slab_gap_eV": 3.681, "highest_filled_state_shares": {"O": 0.95, "Si": 0.04, "Hf": 0.0, "Pb": 0.0, "Zr": 0.01}, "lowest_empty_state_shares": {"O": 0.37, "Si": 0.03, "Hf": 0.0, "Pb": 0.57, "Zr": 0.03}, "threshold_shift_V": -0.152, "largest_force_left_eV_per_angstrom": 1.129, "dopants": {"Pb": {"effective_coordination_number": 2.37, "oxygen_bond_angstrom": 2.219, "share_of_its_oxygens_on_Si": 0.75, "share_of_its_oxygens_on_Hf": 0.0}, "Zr": {"effective_coordination_number": 5.54, "oxygen_bond_angstrom": 2.093, "share_of_its_oxygens_on_Si": 0.47, "share_of_its_oxygens_on_Hf": 0.59}}, "Si_O_Si_bridges": 39, "oxygens_on_one_Si": 18, "O_O_bonds": 0}, "structure_from_the_learned_potentials": {"cell_angstrom": [10.5, 10.5, 29.0], "elements": "O O O Si O O Si O O Si Si Si O O Si Si O Si O Si O Si Si Si O O Si O Si O O O Si Si O O Si O O Si O O Si O O O O O O O O O O Si O Si Si O O Si O O O O O O O O Si O O O O O O O Hf Hf Hf Hf Hf Hf O Hf O Hf O O O O Hf O Hf O O O Hf O O Hf O O O O O O Hf Hf O O O O Hf Hf O O O O O O O O O O Hf O O O O O Hf Hf Hf Hf O Hf O Hf O O O O O Hf O O O O O O O Pb O Pb O O Zr O Zr O O Zr O Zr Zr Zr", "tags": "1001000010000011101111011111001000101000010000101111001100011000011101012112222121111112122211222211221111112121212121112122212122112222121212211111111111111111111111", "positions_angstrom": [[1.22, 9.614, 18.321], [1.394, 6.51, 7.342], [8.62, 4.161, 5.084], [0.291, 6.931, 11.015], [8.257, 10.079, 8.624], [5.277, 7.773, 5.556], [3.845, 8.242, 6.124], [9.301, 0.424, 6.523], [5.342, 8.256, 10.086], [4.896, 7.31, 8.835], [1.675, 0.043, 8.71], [8.517, 4.153, 8.212], [9.757, 8.275, 7.256], [2.667, 0.768, 7.673], [7.912, 0.965, 9.478], [8.828, 3.55, 16.509], [7.298, 1.565, 13.409], [6.628, 7.547, 6.41], [4.144, 6.072, 9.603], [3.823, 2.868, 11.442], [4.235, 2.282, 9.951], [6.486, 8.108, 11.274], [4.367, 3.67, 6.127], [5.039, 6.759, 13.475], [8.713, 1.16, 10.803], [9.834, 5.725, 11.497], [8.254, 5.375, 11.172], [0.067, 8.173, 12.035], [2.022, 5.938, 5.959], [6.277, 7.185, 7.977], [7.267, 9.508, 11.295], [3.202, 4.806, 5.993], [3.911, 0.792, 6.662], [8.727, 9.536, 7.174], [5.086, 3.125, 12.347], [3.847, 7.892, 7.728], [10.371, 9.022, 13.432], [3.892, 2.138, 5.704], [4.679, 3.568, 7.716], [0.535, 7.675, 8.062], [0.061, 2.708, 6.253], [7.777, 4.289, 12.202], [7.195, 4.681, 5.755], [7.486, 8.92, 6.342], [1.434, 8.998, 8.306], [0.747, 5.16, 5.242], [8.832, 8.921, 14.052], [3.81, 9.864, 5.882], [10.394, 7.23, 9.473], [6.686, 1.981, 9.254], [5.78, 8.027, 12.727], [5.206, 3.381, 15.383], [7.202, 4.192, 7.293], [10.064, 4.243, 5.904], [7.408, 6.78, 11.042], [3.274, 5.795, 10.986], [5.148, 2.332, 8.645], [7.341, 6.294, 5.694], [0.371, 0.977, 8.509], [4.142, 3.493, 16.517], [2.138, 0.039, 10.214], [2.702, 7.331, 5.37], [9.688, 4.899, 7.355], [8.979, 2.593, 8.329], [5.714, 4.137, 5.277], [1.857, 6.57, 10.936], [2.95, 4.217, 11.088], [8.267, 4.763, 9.639], [9.943, 1.676, 7.377], [3.964, 6.3, 12.333], [5.21, 1.019, 7.658], [2.747, 1.87, 12.164], [10.023, 0.85, 23.915], [1.583, 6.964, 17.916], [10.008, 1.839, 19.934], [1.273, 3.243, 21.9], [3.026, 4.66, 22.381], [1.273, 1.998, 23.487], [8.279, 7.242, 23.491], [8.28, 8.591, 16.177], [6.525, 4.661, 22.38], [10.26, 5.867, 18.17], [4.653, 6.765, 18.029], [8.392, 8.076, 19.855], [9.885, 7.338, 16.713], [3.092, 0.446, 18.192], [6.508, 9.563, 15.971], [8.285, 8.492, 21.908], [6.508, 4.378, 20.099], [1.275, 5.771, 22.1], [10.026, 9.906, 22.393], [1.277, 8.492, 21.907], [1.195, 2.914, 19.842], [8.388, 6.362, 18.678], [10.029, 8.539, 23.87], [3.025, 8.541, 23.863], [8.274, 1.995, 23.485], [3.023, 3.293, 23.856], [4.933, 1.378, 18.343], [6.55, 5.709, 18.319], [10.024, 3.291, 23.861], [4.774, 0.522, 22.097], [9.94, 9.631, 20.199], [6.524, 1.809, 20.219], [8.139, 9.261, 18.205], [3.011, 7.045, 20.007], [4.727, 8.148, 19.848], [3.048, 5.535, 18.485], [4.776, 5.775, 22.092], [10.284, 7.121, 19.892], [6.522, 3.292, 23.851], [3.182, 4.405, 20.194], [3.023, 9.909, 22.39], [6.533, 0.262, 18.782], [3.03, 6.098, 23.909], [4.798, 4.087, 18.018], [8.277, 0.519, 22.101], [9.916, 4.354, 20.158], [6.562, 9.547, 20.346], [1.191, 2.771, 14.594], [3.024, 0.852, 23.912], [1.29, 4.338, 18.405], [1.272, 0.52, 22.102], [4.772, 3.248, 21.897], [6.524, 9.91, 22.389], [2.931, 4.625, 16.48], [6.526, 6.098, 23.908], [3.198, 2.156, 16.749], [8.28, 3.243, 21.899], [8.277, 5.772, 22.097], [8.242, 2.988, 19.765], [4.806, 2.884, 19.807], [4.773, 1.998, 23.481], [4.778, 7.245, 23.487], [10.025, 6.096, 23.913], [10.026, 4.658, 22.385], [7.989, 3.616, 15.191], [1.276, 7.243, 23.492], [6.446, 7.077, 19.869], [6.527, 8.54, 23.861], [3.093, 9.661, 20.163], [4.776, 8.497, 21.905], [6.522, 0.852, 23.91], [1.383, 8.314, 19.837], [10.373, 0.098, 12.936], [1.253, 1.56, 18.078], [2.993, 1.869, 19.864], [1.048, 8.619, 14.437], [9.771, 2.235, 16.785], [7.933, 3.97, 17.868], [4.344, 7.423, 14.782], [0.57, 2.591, 12.566], [3.073, 9.426, 16.597], [2.83, 10.136, 12.157], [10.094, 4.628, 16.506], [9.992, 9.896, 16.447], [1.228, 3.076, 16.444], [4.969, 9.384, 18.291], [9.945, 0.454, 18.286], [8.118, 1.363, 18.379], [6.018, 5.577, 13.838], [5.042, 8.311, 16.414], [6.844, 7.092, 16.697], [6.526, 3.606, 13.74], [8.236, 0.2, 12.608], [1.104, 8.601, 16.46]]}, "structure_after_r2SCAN": {"cell_angstrom": [10.5, 10.5, 29.0], "elements": "O O O Si O O Si O O Si Si Si O O Si Si O Si O Si O Si Si Si O O Si O Si O O O Si Si O O Si O O Si O O Si O O O O O O O O O O Si O Si Si O O Si O O O O O O O O Si O O O O O O O Hf Hf Hf Hf Hf Hf O Hf O Hf O O O O Hf O Hf O O O Hf O O Hf O O O O O O Hf Hf O O O O Hf Hf O O O O O O O O O O Hf O O O O O Hf Hf Hf Hf O Hf O Hf O O O O O Hf O O O O O O O Pb O Pb O O Zr O Zr O O Zr O Zr Zr Zr", "tags": "1001000010000011101111011111001000101000010000101111001100011000011101012112222121111112122211222211221111112121212121112122212122112222121212211111111111111111111111", "positions_angstrom": [[1.492, 10.143, 17.994], [1.394, 6.51, 7.342], [8.62, 4.161, 5.084], [0.372, 7.119, 11.0], [8.257, 10.079, 8.624], [5.277, 7.773, 5.556], [3.845, 8.242, 6.124], [9.301, 0.424, 6.523], [5.247, 8.398, 10.0], [4.896, 7.31, 8.835], [1.675, 0.043, 8.71], [8.517, 4.153, 8.212], [9.757, 8.275, 7.256], [2.667, 0.768, 7.673], [7.651, 0.616, 9.748], [9.104, 4.07, 16.185], [7.52, 1.927, 13.331], [6.628, 7.547, 6.41], [4.189, 6.081, 9.623], [3.924, 2.967, 11.46], [4.202, 2.415, 9.939], [6.528, 8.371, 11.005], [4.367, 3.67, 6.127], [5.21, 7.132, 13.345], [8.718, 1.211, 10.798], [9.834, 6.025, 11.578], [8.324, 5.712, 11.001], [0.217, 8.523, 11.811], [2.022, 5.938, 5.959], [6.277, 7.185, 7.977], [7.098, 9.942, 10.862], [3.202, 4.806, 5.993], [3.911, 0.792, 6.662], [8.727, 9.536, 7.174], [5.219, 3.255, 12.309], [3.847, 7.892, 7.728], [10.594, 9.418, 13.173], [3.892, 2.138, 5.704], [4.679, 3.568, 7.716], [0.535, 7.675, 8.062], [0.061, 2.708, 6.253], [7.664, 4.724, 12.013], [7.195, 4.681, 5.755], [7.486, 8.92, 6.342], [1.434, 8.998, 8.306], [0.747, 5.16, 5.242], [9.091, 9.15, 13.836], [3.81, 9.864, 5.882], [10.424, 7.224, 9.463], [6.604, 1.824, 9.369], [6.094, 8.339, 12.571], [5.554, 3.666, 15.278], [7.202, 4.192, 7.293], [10.064, 4.243, 5.904], [7.566, 7.175, 10.728], [3.339, 5.927, 11.029], [5.148, 2.332, 8.645], [7.341, 6.294, 5.694], [0.371, 0.977, 8.509], [4.393, 3.964, 16.271], [2.185, 0.07, 10.207], [2.702, 7.331, 5.37], [9.688, 4.899, 7.355], [8.979, 2.593, 8.329], [5.714, 4.137, 5.277], [1.912, 6.665, 10.973], [3.048, 4.359, 11.29], [8.354, 4.944, 9.568], [9.943, 1.676, 7.377], [4.136, 6.691, 12.202], [5.21, 1.019, 7.658], [2.914, 1.892, 12.164], [10.326, 1.385, 23.578], [1.908, 7.505, 17.577], [10.278, 2.356, 19.611], [1.576, 3.779, 21.562], [3.329, 5.196, 22.044], [1.576, 2.533, 23.15], [8.582, 7.778, 23.153], [8.573, 9.016, 15.912], [6.828, 5.197, 22.043], [10.574, 6.399, 17.82], [4.971, 7.26, 17.736], [8.709, 8.608, 19.529], [10.241, 7.848, 16.35], [3.316, 0.98, 17.889], [6.833, 9.979, 15.442], [8.588, 9.027, 21.571], [6.811, 4.913, 19.773], [1.578, 6.306, 21.763], [10.329, 10.442, 22.056], [1.58, 9.028, 21.57], [1.447, 3.45, 19.51], [8.699, 6.923, 18.301], [10.332, 9.074, 23.533], [3.328, 9.076, 23.526], [8.578, 2.531, 23.148], [3.326, 3.828, 23.519], [5.177, 1.872, 18.065], [6.86, 6.229, 18.047], [10.327, 3.827, 23.524], [5.077, 1.058, 21.76], [10.223, 10.158, 19.864], [6.809, 2.346, 19.905], [8.432, 9.793, 17.871], [3.317, 7.573, 19.685], [5.049, 8.664, 19.508], [3.343, 6.063, 18.175], [5.079, 6.31, 21.755], [10.597, 7.65, 19.537], [6.825, 3.827, 23.514], [3.481, 4.94, 19.878], [3.326, 10.444, 22.052], [6.814, 0.814, 18.485], [3.332, 6.633, 23.572], [5.031, 4.579, 17.743], [8.58, 1.054, 21.764], [10.205, 4.881, 19.812], [6.865, 10.076, 20.02], [1.386, 3.186, 14.286], [3.327, 1.388, 23.575], [1.592, 4.882, 18.068], [1.575, 1.056, 21.765], [5.075, 3.784, 21.56], [6.827, 10.445, 22.052], [3.238, 5.129, 16.12], [6.829, 6.634, 23.571], [3.427, 2.652, 16.462], [8.583, 3.778, 21.562], [8.58, 6.307, 21.76], [8.529, 3.506, 19.441], [5.059, 3.388, 19.509], [5.076, 2.534, 23.144], [5.081, 7.78, 23.15], [10.328, 6.632, 23.576], [10.329, 5.194, 22.048], [8.291, 4.086, 14.854], [1.579, 7.779, 23.154], [6.774, 7.604, 19.563], [6.83, 9.076, 23.524], [3.42, 10.185, 19.783], [5.079, 9.032, 21.568], [6.825, 1.387, 23.572], [1.696, 8.832, 19.505], [10.383, 0.5, 12.792], [1.51, 2.094, 17.765], [3.242, 2.405, 19.564], [1.386, 9.15, 14.077], [10.039, 2.759, 16.496], [8.204, 4.492, 17.536], [4.475, 7.95, 14.538], [0.75, 2.725, 12.268], [3.378, 9.971, 16.325], [3.237, 10.172, 11.979], [10.363, 5.151, 16.167], [10.3, 10.409, 16.102], [1.482, 3.58, 16.1], [5.393, 9.855, 17.924], [10.209, 0.975, 17.937], [8.388, 1.896, 18.054], [6.076, 5.913, 13.826], [5.367, 8.842, 16.081], [7.114, 7.599, 16.384], [6.699, 3.946, 13.581], [8.261, 0.418, 12.617], [1.423, 9.14, 16.127]]}, "run_times": ["melt and quench of 2 cells with the learned potential PET-MAD, 64 runs (166 atoms): 2,293 to 5,320 s each on 4 vCPUs (AMD EPYC, Intel Xeon).", "r²SCAN relaxation, 128 runs (166 atoms): 128 to 1,080 s each on 16 vCPUs (AMD EPYC, Intel Xeon).", "HSE06 single point, 4 runs (166 atoms): 468 to 737 s each on 16 vCPUs (AMD EPYC, Intel Xeon)."]}